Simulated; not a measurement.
{"formula": "Rb4La3ScSe8", "space_group": "R-3m", "property": "refractive index and optical absorption", "method": {"name": "r²SCAN+rVV10 by independent particles, moved to HSE06's gap, without excitons, local fields, phonons or spin–orbit coupling", "program": "dft", "known_error": "In our tests on 54 crystals with direct gaps over 1.2 eV, it missed the refractive index measured below the gap by 3% on average, while Abbe numbers were about a quarter too high, and absorption near the edge was often only half the measured."}, "notes": ["r²SCAN+rVV10 misplaces the f levels of La, so the transitions from or to them are unreliable.", "The onsets share the error of HSE06's gap. In our tests on 150 semiconductors to which it gave 1 to 4 eV, HSE06 missed the measured gap by 0.3 eV on average, and was up to about 1 eV too narrow in ionic ones.", "The remaining notes are on the crystal's structure and ground state.", "The gap in r²SCAN+rVV10 is typically 20 to 30% too narrow, by our tests."], "caution": "Some of these results are doubtful; see the notes after them.", "values": {"refractive_index_at_long_wavelengths": 2.28, "electronic_permittivity": 5.18, "refractive_index_at_589_nm": 2.44, "refractive_index_at_589_nm_by_polarisation": {"across c": 2.51, "along c": 2.32}, "birefringence_at_long_wavelengths": 0.13, "birefringence_at_589_nm": 0.186, "abbe_number": null, "onset_of_direct_absorption_at_1_per_μm_eV": 3.03, "onset_above_band_gap_eV": 0.35, "onset_of_direct_absorption_at_10_per_μm_eV": 3.25, "direct_absorption_at_589_nm_per_μm": 0, "efficiency_of_an_ideal_solar_cell_0.5_μm_thick_by_direct_absorption_percent": 4.6}, "structure": {"cell": {"a": 8.667, "c": 23.666}, "sites": [["Rb", "3a", 0, 0, 0], ["Rb", "9e", 0.5, 0, 0], ["La", "9d", 0.5, 0, 0.5], ["Sc", "3b", 0, 0, 0.5], ["Se", "6c", 0, 0, 0.2361], ["Se", "18h", 0.1561, 0.8439, 0.5658]], "relaxed_in": "r²SCAN+rVV10", "starting_structure": "a calculated one from the Alexandria database"}, "ground_state": {"method": "r²SCAN+rVV10", "program": "dft", "energy_above_hull_meV_per_atom": 26, "magnetic_order": "none"}, "notes_on_the_results": {"notes": ["Every transition is moved up by 0.47 eV, which makes the least direct gap 2.68 eV, as in HSE06. That is also its band gap. The calculated cell is nearly 4 copies of a smaller one, whose bands it folds together, so the least direct gap here may be an indirect gap of that smaller cell.", "The transition across r²SCAN+rVV10's least direct gap, at Γ in this cell's folded zone, is weak: its Kane energy 2|p|²/m is 0.06 eV, as a mean over polarisations (0.08 across c and 0.00 along c). That is summed over the 2 transitions within about 0.03 eV of the lowest. The first transition at that point whose mean Kane energy is 1 eV or more lies 0.39 eV higher.", "Direct absorption that is under 1 per μm, but can still matter in a thick piece, begins at the least direct gap of 2.68 eV.", "Some polarisation reaches 1 per μm at 3.01 eV, and at 3.16 eV all of them do, a spread of 0.14 eV. By axis, it is first reached at 3.01 eV across c and 3.16 eV along c.", "Up to 10 eV, the mean ε₂, smoothed by 0.1 eV, has peaks of 5.7 at 4.6 eV and 7.2 at 7.0 eV.", "The mean index rises by 0.1658 from 656 to 486 nm, for an Abbe number of 8.7, which doesn't count, since the crystal absorbs at or near those wavelengths.", "Sunlight (AM1.5G) offers 4.2 mA/cm² above the band gap of 2.68 eV, of which a film 500 nm thick on a mirror, with no reflection at its front, absorbs 2.1. With only the radiative loss of a perfect absorber with that gap, a film's efficiency would be 4.6%.", "Spin–orbit coupling, which is left out, narrows the band gap by 0.15 eV, and may move the onsets by as much."]}, "run_times": {"this_property": ["HSE06 single point with band energies (16 atoms, 25 k-points, bands at 3 k-points): 26 s on 16 vCPUs (AMD EPYC).", "r²SCAN+rVV10 single point with independent-particle optics (16 atoms, 50 k-points, 234 bands, k·p interpolation between the k-points): 1.8 min on 4 vCPUs (AMD EPYC).", "r²SCAN+rVV10 single point with independent-particle optics (16 atoms, 50 k-points, 1 k-point for the optics, 73 empty bands): 50 s on 4 vCPUs (Intel Xeon).", "Together these used 17 vCPU-minutes."]}}